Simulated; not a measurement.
{"property": "binding of a point defect to a dislocation", "host": "GaP", "host_structure": "zinc-blende", "dislocation": "perfect 60° dislocation", "burgers_vector": "1/2⟨110⟩, 3.86 Å long", "line": "⟨110⟩", "glide_plane": "{111}", "core": "Ga core", "form": "glide set, with a 5/7 ring and a single period (rings as seen along the line)", "defect": "Cr in place of Ga", "series": ["Substitutes for Ga, and its vacancy, at the perfect 60° dislocation (Ga core) in GaP, by defect", "Cr in place of Ga at the dislocations of GaP, by dislocation"], "definition": "The defect's energy in the perfect crystal less that at its best place found at the core, each over the same cell without it, so that a positive value means attraction. The defect is defined by the atoms added and removed, and may take any shape. The main value has the Fermi level at the middle of each method's own gap, and on each side the charge that HSE06 makes stable there, among those found. The cores' own bands keep their filling.", "cell": "A periodic cell of 576 atoms, 15.4 Å long along the line, has two straight dislocations of opposite sign. Each lies 19 Å from the nearest other, and the cell was strained to cancel its mean stress, except along the line. They were begun undissociated, and the cell is too small for widely split partials. The two cores are chemically unlike, and can carry opposite charges, which shifts each one's electrostatic potential. One dislocation takes the defect.", "method": "Plane-wave PAW DFT in our DFT code, at 0 K, with no vibrations or spin–orbit coupling. Every run has a cutoff of 330 eV (the middle of its fade, and below the program's default for many elements) and Gaussian smearing of 0.01 eV. r²SCAN relaxed the structures, at its own lattice. The values in HSE06 and a dielectric-dependent r²SCAN hybrid (10.7% exact exchange, which is 1/ε∞ in r²SCAN) are single points on those. Each supercell's energy follows our DFT code's search for lower electronic states, magnetic ones included. The reference is a perfect supercell of 576 atoms with the same length along the line. Forces are under 0.02 eV/Å, at the k-point (¼, ¼, ¼). Charged cells have Kumagai and Oba's correction, with r²SCAN's static permittivity (a mean of 11.4), and the two cells are aligned by the potential at the atoms farthest from the cores. A charge counts only where our own test finds its carriers bound to the defect, and not spread through the cell or along a core. A carrier that only a hybrid's own relaxation would trap is missed.", "search": "At the core the learned potential PET-OMat made 56 relaxations, from unlike sites and from random leaps. At each charge of the main search another learned potential relaxed 35 starts. DFT relaxed 21 structures: the lowest of those and some sites picked for their strain or bonding, and at other charges its own lowest and some with a bond opened. The perfect crystal was searched likewise, with 4 in DFT.", "known_errors": "This kind of calculation missed its small check against measurements. In Si, r²SCAN binds neutral O 44% and neutral B 90% more strongly than measured, and neutral Au 53% more weakly, though measurements average over sites. A weaker check of sites, mostly against images of nitride alloys, passed with 9 of 10: in eight cases in GaN, AlN and diamond (four from one experiment) r²SCAN puts the solute on the observed side of the core, as its size alone would, and in GaN it picks the dislocation that gathers more Al, but not the one that gathers more Mg. Binding energies in other hosts, and the charge levels, are unchecked. In 15 repeats, a cell with 1.8 times the atoms changed r²SCAN's binding by 0.025 eV (3%) on average, and by up to 0.08 eV (20%) for a charged dopant in GaAs. In 5, a longer line changed it by 0.016 eV (1%) on average. In 29 random cases, two searches from different seeds, one twice as wide and neither with exchanges of atoms, gave main values within 0.05 eV in 25. For a vacancy and an interstitial in SiC they differed by 0.6 and 0.7 eV (19 and 66%). In 6 cases the energy at some charge differed by over 0.1 eV, so the other charges and the levels are less sure. On 67 bindings in 14 semiconductors, r²SCAN in VASP differed by 0.024 eV (2%) on average, and at most by 0.18 eV (43%), for Cu in InP. That leaves out five in which VASP ended in another spin state, and those in which it gave no value. In 58 tests of r²SCAN, PBEsol and RPBE on small cells, these settings gave forces within 0.5% of those at 600 eV with the default cores.", "doubts": ["A charged defect's binding here includes the electrostatic potential of a charged line, which depends on the distance to the other core, and in a real crystal on its screening.", "Some of these results are doubtful; see the notes after them."], "charge": {"at_the_core": -1, "in_the_perfect_crystal": -1}, "binding_energy_eV": {"r²SCAN": 0.97, "HSE06": 0.98, "dielectric-dependent r²SCAN hybrid": 0.97}, "agreement": "All find attraction. They span 0.01 eV, or 1% of their mean size.", "by_charge": {"+1": {"r²SCAN at the core": "3 P + 3 Ga at 2.38–2.86 Å, 4.0 μB", "r²SCAN in the perfect crystal": "4 P at 2.31–2.32 Å, 2.0 μB", "binding_eV": {"r²SCAN": 0.46, "HSE06": 1.06}}, "0": {"r²SCAN at the core": "4 P at 2.34–2.39 Å, 3.0 μB", "r²SCAN in the perfect crystal": "4 P at 2.35–2.36 Å, 3.0 μB", "binding_eV": {"r²SCAN": 0.7, "HSE06": 0.74}}, "−1": {"r²SCAN at the core": "4 P at 2.37–2.44 Å, 4.0 μB", "r²SCAN in the perfect crystal": "4 P at 2.37–2.38 Å, 4.0 μB", "binding_eV": {"r²SCAN": 0.97, "HSE06": 0.98}}, "−2": {"r²SCAN at the core": "4 P at 2.39–2.43 Å, 5.0 μB, but not stable while the clean core is neutral, so the core itself may hold these carriers", "r²SCAN in the perfect crystal": "4 P at 2.38 Å, 5.0 μB"}}, "charge_levels": {"about": "Transitions between the charges that count, in eV above the perfect crystal's valence edge, so with no shallow, hydrogen-like ones. HSE06 has only the charges that r²SCAN makes stable, or nearly so, in or near its gap, at the core or in the crystal. The core's are given only within the window in which the clean core stays neutral, as judged by the clean array's bands and by opening or forming a bond to trap two carriers, with like trials of one. Here it's narrowed by a deeper trap, which separate runs found by relaxing a guest's charged form without the guest.", "r²SCAN": {"crystal's_gap": 1.85, "in_the_perfect_crystal": {"+1/0": 0.34, "0/−1": 0.94, "−1/−2": 1.6}, "window": [0.22, 1.11], "at_the_core": {"0/−1": 0.67}, "binding_eV_with_the_Fermi_level_at_the_window's_ends": [0.59, 0.97]}, "HSE06": {"crystal's_gap": 2.23, "in_the_perfect_crystal": {"+1/0": 0.27, "0/−1": 0.97, "−1/−2": 1.95}, "window": [0.28, 1.47], "at_the_core": {"+1/0": 0.59, "0/−1": 0.73}, "binding_eV_with_the_Fermi_level_at_the_window's_ends": [1.05, 0.98]}}, "by_place": {"about": "r²SCAN's binding at each unlike place that it relaxed, with the charge 0 there and in the perfect crystal.", "columns": ["x from the core's middle (Å)", "y", "the clean site's volume (% over the crystal's)", "nearest atoms", "binding (eV)"], "rows": [[5.1, 0.7, -0.8, "4 P at 2.34–2.39 Å", 0.7], [-3.2, 0.8, -1.4, "4 P at 2.33–2.41 Å", 0.67], [0.3, 0.7, 18.7, "3 P + 3 Ga at 2.37–2.87 Å", 0.59], [-1.5, 3.8, -6.7, "4 P at 2.29–2.37 Å", 0.47], [1.7, 3.9, -6.6, "4 P at 2.28–2.34 Å", 0.26], [2.3, 0.8, 0.0, "3 P + 1 Ga at 2.29–2.47 Å", 0.23], [-9.1, -8.8, 0.2, "4 P at 2.35–2.36 Å", 0.08, "between the dislocations"]]}, "structures_in_r²SCAN": {"about": "Of the main states. Atoms are given in Å from the guest, with z along the line, and at the core y normal to {111}. The crystal's nearest neighbours are 2.36 Å apart. A Löwdin charge depends on its basis, and suits only a comparison of the two places.", "clean_core": {"period_ang": 3.86, "in_7.71_ang_of_line": {"rings_of_3_4_5_or_7_atoms": {"5": 2, "7": 6}, "atoms_without_their_four_usual_neighbours": {"Ga bonded to 1 Ga and 2 P": 2, "Ga bonded to 1 Ga and 3 P": 2}}, "shortest_and_longest_bonds_ang": {"Ga–P": [2.28, 2.56], "Ga–Ga": [2.41, 2.41]}, "least_and_greatest_bond_angle_deg": [93, 143]}, "at_the_core": {"ang_from_the_core's_middle": 3.2, "side": "the extra half-plane's (compressed)", "clean_site's_Voronoi_volume_percent_over_the_crystal's": -1.4, "clean_site's_neighbours": {"P": 4}, "electron's_potential_energy_at_the_clean_site_over_the_far_atoms'_eV": -0.26, "nearest_atoms": "4 P at 2.37–2.44 Å", "ang_off_its_site": 0.23, "host_atoms_that_moved_over_0.3_bonds": 0, "Lowdin_charge_e": 0.86, "moment_added_to_the_cell_muB": 4.0, "guest's_Hirshfeld_moment_muB": 3.43, "charge_correction_eV": 0.06, "atoms": ["Cr 0.00 0.00 0.00", "P -2.20 -0.86 0.01", "P -0.69 2.23 -0.48", "P 1.02 -0.91 -1.99", "P 1.02 -1.05 1.95", "Ga 2.89 0.27 -1.77", "Ga 1.41 3.17 -0.64", "Ga 2.87 0.24 2.12", "Ga -1.79 -3.23 0.21", "P 2.52 2.39 1.27", "Ga -0.18 -0.14 3.76", "Ga -1.71 3.01 1.48", "Ga -0.18 -0.10 -3.92", "Ga -3.47 -0.17 1.84", "Ga -3.42 -0.15 -1.95", "Ga 1.67 -3.20 -1.64", "P -0.61 2.19 3.44"]}, "in_the_perfect_crystal": {"nearest_atoms": "4 P at 2.37–2.38 Å", "ang_off_its_site": 0.07, "host_atoms_that_moved_over_0.3_bonds": 0, "Lowdin_charge_e": 0.86, "moment_added_to_the_cell_muB": 4.0, "guest's_Hirshfeld_moment_muB": 3.41, "charge_correction_eV": 0.06, "atoms": ["Cr 0.00 0.00 0.00", "P 1.12 -0.79 -1.93", "P 0.05 2.38 -0.10", "P 1.20 -0.85 1.88", "P -2.23 -0.84 -0.10", "Ga -1.06 3.12 1.83", "Ga 0.06 -0.05 3.77", "Ga -3.30 -0.04 1.83", "Ga -2.22 -3.17 -0.06", "Ga 2.25 3.15 -0.06", "Ga 3.37 -0.04 1.90", "Ga -3.33 -0.04 -1.98", "Ga 1.14 -3.14 -1.97", "Ga 1.16 -3.17 1.90", "Ga 0.04 -0.03 -3.88", "Ga -1.08 3.15 -1.98", "Ga 3.34 -0.03 -1.97"]}}, "notes_on_the_results": {"doubts": ["Our DFT code warned of reoriented_spins in r²SCAN."]}, "run_times": ["r²SCAN relaxation of the host alone in the dipole's cell, with a search for lower electronic states, in our DFT code (576 atoms): 45 s on one H100.", "a search of a defect's sites and shapes, with the learned potential PET-OMat, 2 runs (576 atoms): 117 to 236 s each on 16 vCPUs (AMD EPYC 9755, Intel Xeon).", "r²SCAN relaxation of the defect in the dipole's cell, with a search for lower electronic states, in our DFT code, 21 runs (576 atoms): 80 to 278 s each on one H100.", "relaxations with a learned potential, and not DFT, 8 runs (576 atoms): 4 to 9 s each on one shared H100.", "r²SCAN relaxation of the host after the guest has left, in the dipole's cell, with a search for lower electronic states, in our DFT code, 3 runs (576 atoms): 51 to 55 s each on one H100.", "HSE06 single point of the defect in the dipole's cell, with a search for lower electronic states, in our DFT code, 5 runs (576 atoms): 175 to 331 s each on one H100.", "HSE06 single point of the host alone in the dipole's cell, with a search for lower electronic states, in our DFT code (576 atoms): 85 s on one H100.", "r²SCAN relaxation of carriers that the clean core traps, in the dipole's cell, with a search for lower electronic states, in our DFT code, 6 runs (576 atoms): 64 to 160 s each on one H100.", "HSE06 single point of carriers that the clean core traps, in the dipole's cell, with a search for lower electronic states, in our DFT code, 2 runs (576 atoms): 90 to 91 s each on one H100.", "dielectric-dependent r²SCAN hybrid single point of the defect in the dipole's cell, with a search for lower electronic states, in our DFT code (576 atoms): 350 s on one H100.", "dielectric-dependent r²SCAN hybrid single point of the host alone in the dipole's cell, with a search for lower electronic states, in our DFT code (576 atoms): 116 s on one H100.", "r²SCAN relaxation of the host alone in the perfect supercell, with a search for lower electronic states, in our DFT code (576 atoms): 35 s on one H200.", "r²SCAN relaxation of the defect in the perfect supercell, with a search for lower electronic states, in our DFT code, 4 runs (576 atoms): 72 to 175 s each on one H100.", "HSE06 single point of the defect in the perfect supercell, with a search for lower electronic states, in our DFT code, 4 runs (576 atoms): 129 to 515 s each on one H100.", "HSE06 single point of the host alone in the perfect supercell, with a search for lower electronic states, in our DFT code (576 atoms): 79 s on one H200.", "dielectric-dependent r²SCAN hybrid single point of the defect in the perfect supercell, with a search for lower electronic states, in our DFT code (576 atoms): 439 s on one H100.", "dielectric-dependent r²SCAN hybrid single point of the host alone in the perfect supercell, with a search for lower electronic states, in our DFT code (576 atoms): 112 s on one H200."]}